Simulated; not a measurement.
{"material": "GaN with Gd on 33.3% of the cation sites, as a (0001) film at +3% biaxial strain", "series": ["GaN with 16 X on cation sites, in a cell of 48 formula units, as a film at +3% strain: the element X changes", "GaN with n Gd on cation sites, in a cell of 48 formula units, as a film at +3% strain: the number n changes", "GaN with 16 Gd on cation sites, in a cell of 48 formula units, as a film: the strain changes"], "method": "Plane-wave PAW DFT in our DFT code, with static nuclei, in a neutral periodic cell of 48 formula units, Ga32Gd16N48. Structures were searched with the learned potential PET-MAD, which also proposed the steps, and relaxed on r²SCAN+rVV10's forces at the k-point (¼, ¼, ¼). Values in r²SCAN, PBEsol and LDA are each relaxed again in that functional, on its own lattice, and HSE06's are single points on the r²SCAN+rVV10 structures. Energies, gaps and charges are taken on four k-points that include Γ, after a search for lower electronic states, which also tries spin in the main method, and in the others if the gap is narrow. A gap is between the last filled and the first empty level there, a defect's included. The smooth cutoff is centred at 570 eV, or 510 eV in HSE06. The film is a bulk cell with no surfaces, whose plane is held at this strain from the same composition's stress-free wurtzite phase (positive is tensile). Its height is free. The cations are in one fixed quasi-random arrangement. The 4f shell of Gd is held in the core. Coordinations are Hoppe's effective ones, with their weighted bond lengths. The layered structure is the wurtzite's own cell, relaxed with each column's mean buckling held at zero, so it needn't be a minimum. Two cells' levels are lined up by the mean electrostatic potential at their N atoms. There is no vibrational, surface or interface energy.", "known_errors": ["The checks against measurements give mean differences, for r²SCAN+rVV10 unless another method is named. Our marks were set beforehand. A value's is in brackets, and changes between compositions or stresses have to be within 50% of their size, with 80% going the right way.", "The lattice constant a, against AlScN and GaScN films: 0.8% off on 13 values (mark 1%); the changes are 31% off; 9 of 9 go the right way. This met our marks.", "The ratio c/a, against AlScN, AlBN, GaScN and ZnMgO films: 0.9% off on 20 values (mark 1.5%); the changes are 33% off; 12 of 12 go the right way. This met our marks.", "The HSE06 gap, against AlScN, AlBN, AlYN and ZnMgO films: 12% off on 13 values (mark 10%); the changes are 39% off; 7 of 8 go the right way. This missed our marks.", "The dopant's share past which rock salt is lower than wurtzite, against where it first appears in films: 33% off on 4 values (mark 25%). This missed our marks. It's 49% against 35 to 40% in AlScN, 37% against 58% in ZnMgO, and 19% against 30% in AlCrN.", "Other dopants weren't checked, nor the effects of vacancies or strain.", "VASP's r²SCAN+rVV10 differs by 1% on 7 energies (of 339 meV per formula unit on average).", "In undoped crystals, on 33 energies (of 350 meV per formula unit on average), the differences from the RPA are 3% for r²SCAN+rVV10, 5% for r²SCAN, 9% for PBEsol, 6% for LDA and 4% for HSE06.", "A doped cell's stress-free phases are searched twice, the second time harder. So a lower form may remain.", "Another quasi-random arrangement of the dopants changed 36 energies between phases by 5% on average, and 27 meV per formula unit at most."], "energy_over_the_wurtzite_phase_meV_per_formula_unit": {"layered hexagonal (held flat)": {"r²SCAN+rVV10": 250.3, "r²SCAN": 250.8, "PBEsol": 227.7, "LDA": 238.3, "HSE06": 258.5, "methods_agree_on_the_sign": "yes"}}, "lowest_of_these": {"r²SCAN+rVV10": "wurtzite", "r²SCAN": "wurtzite", "PBEsol": "wurtzite", "LDA": "wurtzite", "HSE06": "wurtzite"}, "changes": {"from": "GaN with Gd on 33.3% of the cation sites, as a (0001) film at 0% biaxial strain", "the layered hexagonal (held flat) phase's energy over the wurtzite phase's, in meV per formula unit": {"r²SCAN+rVV10": -103.8, "r²SCAN": -93.6, "PBEsol": -103.2, "LDA": -111.6, "HSE06": -94.6, "methods_agree_on_the_sign": "yes"}, "the wurtzite phase's gap, in eV": {"r²SCAN+rVV10": -0.25, "r²SCAN": -0.26, "PBEsol": -0.23, "LDA": -0.22, "HSE06": -0.3, "methods_agree_on_the_sign": "yes"}, "the wurtzite phase's last filled and first empty levels, in eV": {"HSE06": [0.15, -0.15]}}, "phases": {"wurtzite": {"search": "PET-MAD relaxed 17 starts, of which 17 kept this phase, and r²SCAN+rVV10 refined 1.", "r²SCAN+rVV10": {"a_A": 3.506, "c_A": 5.196, "c_over_a": 1.482, "mean_u": 0.4012, "least_and_most_buckling_of_a_column_A": [0.19, 0.67], "volume_per_cation_site_A3": 27.66, "by_element": {"Ga": {"coordination": 3.9, "bond_A": 1.996, "bader_charge_e": 1.6}, "Gd": {"coordination": 4.2, "bond_A": 2.294, "bader_charge_e": 1.9}, "N": {"coordination": 3.5, "bond_A": 2.048, "bader_charge_e": -1.7}}, "mean_stress_in_the_plane_GPa": 6.6}, "r²SCAN": {"a_A": 3.515, "c_A": 5.214}, "PBEsol": {"a_A": 3.507, "c_A": 5.182}, "LDA": {"a_A": 3.474, "c_A": 5.133}, "gap_eV": {"r²SCAN+rVV10": 1.84, "r²SCAN": 1.84, "PBEsol": 1.44, "LDA": 1.6, "HSE06": 2.6}}, "layered hexagonal (held flat)": {"r²SCAN+rVV10": {"a_A": 3.506, "c_A": 5.001, "c_over_a": 1.426, "mean_u": 0.5, "least_and_most_buckling_of_a_column_A": [0.0, 0.0], "volume_per_cation_site_A3": 26.62, "by_element": {"Ga": {"coordination": 3.4, "bond_A": 1.952, "bader_charge_e": 1.61}, "Gd": {"coordination": 4.4, "bond_A": 2.277, "bader_charge_e": 1.89}, "N": {"coordination": 3.1, "bond_A": 2.003, "bader_charge_e": -1.71}}, "mean_stress_in_the_plane_GPa": -3.0}, "r²SCAN": {"a_A": 3.515, "c_A": 5.05}, "PBEsol": {"a_A": 3.507, "c_A": 4.96}, "LDA": {"a_A": 3.474, "c_A": 4.906}, "gap_eV": {"r²SCAN+rVV10": 1.51, "r²SCAN": 1.54, "PBEsol": 1.09, "LDA": 1.21, "HSE06": 2.25}, "last_filled_and_first_empty_levels'_shifts_from_the_wurtzite_phase_eV": {"HSE06": [0.45, 0.11]}}}, "r²SCAN+rVV10_structure_of_the_wurtzite_phase": {"cell_A": [[10.519, 0.0, 0.0], [0.0, 12.146, 0.0], [0.0, 0.0, 10.391]], "fractional_positions": {"Ga": "0.9985 0.0177 0.9996; 0.1672 0.2398 0.0014; 0.9967 0.1564 0.2520; 0.9908 0.0122 0.5051; 0.1403 0.2589 0.5034; 0.9911 0.1738 0.7536; 0.1620 0.4116 0.7548; 0.9884 0.6731 0.2621; 0.1476 0.9271 0.2610; 0.9852 0.4933 0.5152; 0.9923 0.6739 0.7448; 0.1557 0.9243 0.7531; 0.3318 0.1686 0.2691; 0.5104 0.4031 0.2672; 0.5193 0.2461 0.4997; 0.3423 0.4948 0.0121; 0.5042 0.7432 0.9980; 0.5218 0.9196 0.2618; 0.5203 0.7493 0.5085; 0.5088 0.9063 0.7471; 0.8314 0.2442 0.9984; 0.6752 0.1559 0.2641; 0.6796 0.9944 0.5076; 0.8322 0.2481 0.5077; 0.6782 0.1634 0.7458; 0.8280 0.4114 0.7517; 0.6523 0.4958 0.9996; 0.8414 0.9216 0.2632; 0.6838 0.5017 0.5096; 0.8275 0.7494 0.5121; 0.6760 0.6676 0.7519; 0.8438 0.9280 0.7453", "Gd": "0.1563 0.4068 0.2264; 0.9915 0.4955 0.9684; 0.1522 0.7608 0.0031; 0.1490 0.7574 0.4898; 0.3343 0.9977 0.0062; 0.5031 0.2567 0.0086; 0.3416 0.9969 0.4780; 0.3247 0.1651 0.7260; 0.5107 0.4165 0.7317; 0.3438 0.6754 0.2384; 0.3286 0.4890 0.4790; 0.3356 0.6695 0.7467; 0.6719 0.0013 0.9926; 0.8300 0.4078 0.2466; 0.8261 0.7619 0.9847; 0.6765 0.6669 0.2473", "N": "0.9955 0.0029 0.1924; 0.1646 0.2190 0.1919; 0.9890 0.1694 0.4426; 0.1297 0.4111 0.4441; 0.9997 0.0132 0.6923; 0.1349 0.2611 0.6913; 0.9987 0.1773 0.9434; 0.1855 0.4043 0.9608; 0.9886 0.5269 0.1851; 0.1500 0.7639 0.2322; 0.9699 0.6517 0.4538; 0.1400 0.9390 0.4442; 0.9959 0.4990 0.7124; 0.1480 0.7627 0.7149; 0.9919 0.6709 0.9276; 0.1462 0.9389 0.9400; 0.3421 0.0017 0.2351; 0.5047 0.2397 0.2293; 0.3278 0.1922 0.4619; 0.5303 0.4080 0.4609; 0.3347 0.9759 0.7046; 0.5234 0.2339 0.6887; 0.3236 0.1728 0.9433; 0.4937 0.4317 0.9462; 0.3520 0.4821 0.2193; 0.5146 0.7752 0.1840; 0.3518 0.6800 0.4669; 0.5351 0.9039 0.4480; 0.3113 0.4879 0.6955; 0.5282 0.7517 0.6940; 0.3385 0.6575 0.9816; 0.5034 0.8917 0.9314; 0.6767 0.0005 0.2133; 0.8342 0.2244 0.1880; 0.6765 0.1593 0.4521; 0.8314 0.4103 0.4654; 0.6745 0.9990 0.6993; 0.8327 0.2499 0.6954; 0.6805 0.1751 0.9315; 0.8030 0.4027 0.9447; 0.6470 0.4855 0.1883; 0.8517 0.7696 0.2023; 0.6740 0.6629 0.4623; 0.8394 0.9170 0.4546; 0.6943 0.5137 0.6952; 0.8339 0.7588 0.7036; 0.6512 0.6521 0.9446; 0.8570 0.9385 0.9294"}}, "run_times": ["one phase's search with PET-MAD, and its r²SCAN+rVV10 relaxations in our DFT code, 2 runs (96 atoms): 214 to 396 s each on 4 vCPUs (AMD EPYC).", "one phase's r²SCAN+rVV10 relaxations in our DFT code as a clamped film, with starts and steps from PET-MAD (96 atoms): 302 s on 8 vCPUs (Intel Xeon).", "one route's r²SCAN+rVV10 relaxations and elastic bands in our DFT code, with starts and steps from PET-MAD (96 atoms): 1,205 s on 8 vCPUs (AMD EPYC 9755).", "r²SCAN+rVV10 single points in our DFT code, with a search for lower electronic states and Bader charges (96 atoms): 655 s on 8 vCPUs (AMD EPYC 9755).", "the phases, bands and saddle relaxed again in r²SCAN, in our DFT code, with steps from PET-MAD (96 atoms): 1,290 s on 8 vCPUs (AMD EPYC 9755).", "r²SCAN single points in our DFT code, with a search for lower electronic states (96 atoms): 733 s on 8 vCPUs (Intel Xeon Platinum 8124M).", "the phases, bands and saddle relaxed again in PBEsol, in our DFT code, with steps from PET-MAD (96 atoms): 1,418 s on 8 vCPUs (Intel Xeon Platinum 8124M).", "PBEsol single points in our DFT code, with a search for lower electronic states (96 atoms): 243 s on 8 vCPUs (AMD EPYC 9755).", "the phases, bands and saddle relaxed again in LDA, in our DFT code, with steps from PET-MAD (96 atoms): 729 s on 8 vCPUs (AMD EPYC 9755).", "LDA single points in our DFT code, with a search for lower electronic states (96 atoms): 209 s on 8 vCPUs (AMD EPYC 9755).", "HSE06 single points in our DFT code, with a search for lower electronic states (96 atoms): 35 s on one H100."]}